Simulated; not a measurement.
{"formula": "Cs2Sr2BiSb", "space_group": "P4mm", "property": "lattice thermal conductivity", "of": {"temperature_K": 600}, "method": {"name": "the phonons' Boltzmann equation with three-phonon, four-phonon and isotope scattering, and wave-like tunnelling between branches, on forces from r²SCAN+rVV10", "program": "The DFT code, phono3py 4.13 and FourPhonon 1.3, with our own scripts for the force constants", "known_error": "In our tests near 300 K, some in PBEsol, crystals that were too anharmonic for this method or had imaginary modes came out at 0.3 to 4 times the measured value."}, "notes": ["Bi and Sb are ordered here on sites with like surroundings, over which a real sample may mix them at random. The conductivity is the ordered model's. Scattering by disorder is left out, so the disordered alloy's may be several times lower, above all where it mixes unlike masses.", "An element's sites are numbered in the order in which the structure lists them.", "Wavevectors q are in the reciprocal axes of the conventional cell.", "The vibrations are calculated without spin–orbit coupling, which can shift them with such heavy atoms.", "The remaining notes are on the crystal's structure and ground state.", "Without spin–orbit coupling, the gap in r²SCAN+rVV10 of a compound of Pb, Bi or Po can be far wider than the real one, as it is in PbTe and Bi₂Te₃.", "With spin–orbit coupling a gap in r²SCAN+rVV10 is usually too narrow, so it needn't be nearer the real one than the gap without."], "caution": "Some of these results are doubtful; see the notes after them.", "values": {"conductivity_W_per_m_K": null}, "structure": {"cell": {"a": 5.705, "c": 8.874}, "sites": [["Cs", "1a", 0, 0, 0], ["Cs", "1b", 0.5, 0.5, 0.2612], ["Sr", "2c", 0.5, 0, 0.6353], ["Bi", "1a", 0, 0, 0.4329], ["Sb", "1b", 0.5, 0.5, 0.8273]], "relaxed_in": "r²SCAN+rVV10", "starting_structure": "a calculated one from the Open Quantum Materials Database"}, "ground_state": {"method": "r²SCAN+rVV10", "program": "dft", "energy_above_hull_meV_per_atom": 0, "magnetic_order": "none"}, "notes_on_the_results": {"notes": ["The conductivity isn't settled, since in displacements as large as thermal motion's at 600 K the cubic forces are 31.1% of the harmonic ones, and we trust force constants of the lattice at rest only up to 30%. The fitted force constants give no imaginary phonon.", "Its phonons' widths are on average 8.8% of their frequencies, where we trust this perturbation theory only up to 8%. Without four-phonon scattering, whose calculated rates are unsure once they are so high, the mean width would be 5.1%. The solution itself came to 0.43 W/(m K), as a mean over directions. That and the figures below may be far off, and count as no values. In our tests, crystals that were too anharmonic mostly came out at 0.4 to 0.9 times their measured conductivities, but CuI at 4 times. The force constants were fitted to the forces in 156 randomly displaced supercells, with Born charges found by perturbation theory with r²SCAN.", "By direction, the solution came to 0.50 W/(m K) in the plane of a and b, and 0.29 along c.", "The heat capacity is 0.86 MJ/(m³ K). In displacements as large as classical thermal motion's, the cubic forces are 31% of the harmonic ones. The strongest bonds set that figure, which says little of a loosely held atom. Over all the modes, most of which carry little heat, the phonons' widths are on average 8.8% of their frequencies, and would be 5.1% without four-phonon scattering. Four-phonon collisions make 28% of the scattering of those that carry the heat.", "Half of the heat is carried by phonons below 22 cm⁻¹, and nine tenths below 117, in a spectrum that reaches 153. Half is carried by free paths of over 7.6 nm, in modes that hold 1.8% of the heat capacity. Half is carried by phonons that are faster than 1.3 km/s, and half by those that live longer than 5.6 ps. These medians follow whichever modes still carry the heat, so more scattering can raise them.", "By frequency, in steps of 20 cm⁻¹ from zero, the shares of the heat are 45, 19, 8, 6, 7, 7 and 7%, with 2% above 140. By branch, counted from the lowest at each wavevector, the first 6 carry 21, 23, 17, 2, 3 and 2%, and the other 12 together 34%.", "These are the 8 modes with the largest shares of the heat on this mesh of 2,025 wavevectors, each with its number of equivalent wavevectors, its frequency, speed and lifetime, and their joint share: branch 3 at q = (1/15, 0, 0), ×4, 10 cm⁻¹, 2.6 km/s, 38 ps, 3.5%; branch 2 at q = (1/15, 0, 1/9), ×8, 8 cm⁻¹, 1.4 km/s, 69 ps, 3.2%; branch 2 at q = (1/15, 1/15, 1/9), ×8, 10 cm⁻¹, 1.6 km/s, 40 ps, 2.2%; branch 2 at q = (1/15, 1/15, 0), ×4, 9 cm⁻¹, 1.6 km/s, 66 ps, 2.2%; branch 3 at q = (1/15, 0, 1/9), ×8, 13 cm⁻¹, 2.3 km/s, 16 ps, 2.1%; branch 3 at q = (0, 0, 1/9), ×2, 10 cm⁻¹, 2.4 km/s, 42 ps, 1.9%; branch 1 at q = (1/15, 1/15, 1/9), ×8, 9 cm⁻¹, 1.4 km/s, 35 ps, 1.5%; branch 1 at q = (1/15, 0, 1/9), ×8, 8 cm⁻¹, 1.5 km/s, 26 ps, 1.5%. The modes nearest Γ also stand for the longer waves that the mesh misses, so their shares, and those of the lowest frequencies, depend on the mesh. The four-phonon rates are sampled at random, so the lifetime and share of a mode that is scattered mostly that way can be far off.", "It would be 40% higher without four-phonon scattering, the same with one isotope of each element, and the same by relaxation times, which treat every collision as resisting the flow. Tunnelling between modes gives 16% of it, or 0.07 W/(m K), which is left out of the shares of the heat above. Our own correction for the longest sound waves, which phono3py's mesh samples poorly, gives 8% of the conductivity. In grains of 100 nm, whose walls scatter every phonon, it is 0.37 W/(m K), or 86% as much. That includes 0.07 W/(m K) of tunnelling, which was calculated again with the walls' scattering added to the modes' widths. Of the heat in those grains, tunnelling aside, half is carried below 28 cm⁻¹ and nine tenths below 121, and the lowest three branches carry 53%. With tunnelling, the conductivity within such a grain is 0.44 W/(m K) along a, 0.44 along b and 0.24 along c. Tunnelling isn't calculated again for the mean values without four-phonon scattering and with one isotope of each element, but is held at 0.07 W/(m K).", "By the fitted force constants, the lowest optical mode at Γ is 33 cm⁻¹, moving the atoms mostly perpendicular to c, with 68% of its kinetic energy on Cs (55% on Cs1 and 13% on Cs2) and 16% on Bi; and the lowest mode of the waves that double the cell, at Z, is 13 cm⁻¹, moving the atoms mostly perpendicular to c, with 36% of its kinetic energy on Bi, 29% on Sr, 20% on Sb and 15% on Cs. Under 40 cm⁻¹ the fit can be off by tens of cm⁻¹, and can hide a weak instability. A mode can be low because its atoms are heavy, so these shares needn't show which atom is held most loosely.", "At 600 K its phonons are strongly damped. Heat then also shifts their frequencies, which is left out, and can change the value by a third or more.", "A separate calculation of its harmonic spectrum, by frozen waves, found no imaginary mode at its own wavevectors."]}, "run_times": {"this_property": ["Drawing of randomly displaced supercells: 1 s on 4 vCPUs (AMD EPYC).", "r²SCAN+rVV10 single point, 104 runs: from 4 s (18 atoms, 12 k-points) to 40 s (30 atoms, 2×2×2 k-mesh) on 16 vCPUs, summing to 25 min.", "r²SCAN+rVV10 single point, 56 runs: from 21 s (18 atoms, 6 k-points) to 43 s (24 atoms, 6 k-points) on 4 vCPUs (Intel Xeon), summing to 29 min.", "r²SCAN DFPT permittivity and Born charges with their ground state (6 atoms, 75 k-points, further k-points of its own for the field's response): 98 s on 4 vCPUs (Intel Xeon).", "phono3py and FourPhonon, phonon Boltzmann transport with three-phonon scattering and randomly sampled four-phonon processes, after a fit of force constants to given forces (6 atoms, 2,025 three-phonon q-points): 3.3 min on 16 vCPUs (AMD EPYC).", "Together these used 9.7 vCPU-hours."]}}